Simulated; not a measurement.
{"material": "Ta(110) on N-ended Ta₂N(11−21) (ε-Fe₂N structure)", "family": "metal films on conducting carbides and nitrides", "design": {"metal": "Ta(110)", "substrate": "Ta2N(11-21):N"}, "interface": "Ta(110) on N-ended Ta₂N(11−21) (ε-Fe₂N structure)", "metal_structure": "bcc", "model": "A clean film on a clean face, at 0 K. It is strained to a common cell with at least six of its atoms to a layer, and never to a smaller one or a multiple of that, even where the two lattices match, so it usually meets the face at many different sites. The work of adhesion is the work to part them, or twice the metal's surface energy if that is less. The contact angle follows from it by the Young–Dupré equation.", "method": "r²SCAN+rVV10 with PAW at 450 eV, in the DFT code. The learned potential PET-MAD searched for the face's reconstruction and the film's placing, and DFT relaxed the lowest that it found, with the ceramic's lower half held and the film's outer layers rigid. There is no dipole correction. Each material's crystal and surface energy, and an insulator's band edges, were calculated once beforehand, and aren't among this design's timed runs.", "check_against_measurements": {"summary": "The work of adhesion was compared with published wetting, mostly read at second hand (Samsonov 1980, Xiao 1996, Nicholas 1998, Frage 2002, and others). Nearly all is of liquid drops, whose works were divided by 0.78, the median ratio of the liquids' measured tensions to the calculated surface energies. Only six pairs on these crystals were scored, too few for a verdict. Changes between Ag, Cu, Co and Ni on TiN were 0.89 J/m² off, against 1.68 for predicting none. The one change of substrate was 2.7 J/m² off, against a single doubtful angle for Co on ZrN, so the least change is supported only for a change of metal. On TiN and TiC, Ag, Cu, Co and Sn came out 0.5 to 1.2 J/m² too high. Pairs that reacted in the laboratory or were disputed were left out, though some are allowed here, such as Co on TiC. The angle was not scored, and the height is unchecked. Those six are all on the rock salt structure. Two that were found later, Cu on Mo₂C and Ag on Ti₂SnC, were missed by 0.1 and 0.2 J/m². The second was calculated to wet fully, so its value is just twice silver's surface energy. The other structures are unchecked, as are films of Sb, Bi and compounds.", "properties": {"work of adhesion": {"bar": "missed, with an error in a change of 1.30 J/m² where at most 0.45 was allowed, on 4 independent changes where 8 were needed", "least_change_taken_as_resolved": "1.5 J/m²"}}}, "warnings": ["This face's ending names its highest atoms, or an ionic crystal's highest cation, which needn't make up its whole outer plane."], "work_of_adhesion_J_per_m2": 4.23, "work_to_part_J_per_m2": 4.23, "work_to_part_before_sides_relax_J_per_m2": 5.37, "work_to_part_by_PET_MAD_J_per_m2": 3.8, "contact_angle_degrees": 61, "metal_surface_energy_J_per_m2": 2.86, "ceramic_surface_energy_mean_of_both_faces_J_per_m2": 2.89, "first_layer_above_highest_ceramic_atom_angstrom": 1.29, "first_layer_to_nearest_ceramic_atom": {"Ta–Ta": {"least_angstrom": 2.71, "mean_angstrom": 2.85}, "Ta–N": {"least_angstrom": 2.03, "mean_angstrom": 2.21}}, "in_the_top_angstrom_of_a_cell_of_the_bare_face": "4 N and 3 Ta", "area_angstrom2": 102.1, "film_principal_strains": [0.0608, -0.0357], "angle_as_laid_between_film_shortest_in_plane_bond_and_face_shortest_repeat_degrees": 23.1, "k_mesh": [4, 2, 1], "crystals": ["Ta₂N is indexed in P-31m, with a = 5.279 Å, c = 4.921 Å, as DFT relaxed it. It started from the Materials Project's entry mp-1079438, which PET-MAD relaxed first."], "structure_relaxed_by_PET_MAD": {"cell_angstrom": [[7.217, 0.0, 0.0], [2.849, 14.149, 0.0], [0.0, 0.0, 27.769]], "elements": ["Ta", "Ta", "Ta", "Ta", "Ta", "Ta", "N", "N", "Ta", "Ta", "Ta", "Ta", "Ta", "Ta", "N", "N", "N", "N", "Ta", "Ta", "Ta", "Ta", "Ta", "Ta", "N", "N", "Ta", "Ta", "Ta", "Ta", "Ta", "Ta", "N", "N", "N", "N", "Ta", "Ta", "Ta", "Ta", "Ta", "Ta", "N", "N", "Ta", "Ta", "Ta", "Ta", "Ta", "Ta", "N", "N", "N", "N", "Ta", "Ta", "Ta", "Ta", "Ta", "Ta", "N", "N", "Ta", "Ta", "Ta", "Ta", "Ta", "Ta", "N", "N", "N", "N", "Ta", "Ta", "Ta", "Ta", "Ta", "Ta", "Ta", "Ta", "Ta", "Ta", "Ta", "Ta", "Ta", "Ta", "Ta", "Ta", "Ta", "Ta", "Ta", "Ta", "Ta", "Ta", "Ta", "Ta", "Ta", "Ta", "Ta", "Ta", "Ta", "Ta", "Ta", "Ta", "Ta", "Ta", "Ta", "Ta", "Ta", "Ta", "Ta", "Ta", "Ta", "Ta", "Ta", "Ta", "Ta", "Ta", "Ta", "Ta", "Ta", "Ta", "Ta", "Ta"], "positions_angstrom": [[5.106, 4.09, 5.674], [6.53, 11.165, 5.674], [3.019, 6.564, 5.656], [4.444, 13.639, 5.656], [6.937, 1.785, 5.663], [8.361, 8.86, 5.663], [1.862, 1.575, 5.519], [3.287, 8.65, 5.519], [2.045, 3.654, 5.948], [3.469, 10.729, 5.948], [3.994, 1.327, 5.938], [5.418, 8.402, 5.938], [7.42, 6.055, 5.875], [8.844, 13.13, 5.875], [7.181, 3.943, 5.5], [8.605, 11.017, 5.5], [3.555, 4.91, 6.831], [4.979, 11.984, 6.831], [1.729, 1.43, 7.822], [3.154, 8.504, 7.822], [7.042, 3.779, 7.852], [8.466, 10.854, 7.852], [5.095, 6.152, 7.803], [6.52, 13.227, 7.803], [7.208, 5.921, 7.96], [8.632, 12.996, 7.96], [5.968, 0.986, 8.215], [7.393, 8.061, 8.215], [2.098, 5.686, 8.199], [3.522, 12.761, 8.199], [4.06, 3.332, 8.212], [5.484, 10.407, 8.212], [3.608, 6.893, 9.187], [5.033, 13.968, 9.187], [7.47, 2.177, 9.187], [8.894, 9.252, 9.187], [6.99, 5.754, 10.154], [8.5, 12.872, 10.136], [3.668, 1.092, 10.19], [5.098, 8.153, 10.166], [1.699, 3.38, 10.148], [3.194, 10.429, 10.237], [3.814, 3.179, 10.393], [5.311, 10.266, 10.411], [4.003, 5.277, 10.512], [5.606, 12.372, 10.543], [5.95, 2.906, 10.544], [7.422, 10.023, 10.497], [0.681, 0.512, 10.498], [1.967, 7.63, 10.537], [7.52, 4.099, 13.902], [9.383, 11.377, 13.916], [5.48, 6.507, 11.477], [7.138, 13.72, 11.494], [3.551, 3.028, 12.584], [5.34, 10.022, 12.612], [1.568, 5.354, 12.67], [3.372, 12.293, 12.538], [5.773, 0.725, 12.635], [6.855, 7.533, 12.715], [0.621, 0.329, 12.599], [1.736, 7.487, 12.747], [0.832, 2.452, 12.743], [1.758, 9.629, 12.767], [2.69, 0.13, 12.884], [3.801, 7.31, 12.677], [5.763, 4.816, 12.855], [7.607, 12.165, 12.914], [4.098, 1.502, 13.898], [5.075, 8.37, 13.923], [3.653, 5.146, 12.683], [5.478, 12.137, 12.772], [7.081, 2.436, 15.312], [4.56, 3.208, 15.272], [2.14, 4.385, 15.245], [6.879, 5.541, 15.33], [4.397, 6.676, 15.249], [1.722, 7.642, 15.032], [6.442, 8.827, 15.367], [3.621, 9.889, 14.962], [8.129, 11.029, 15.495], [5.542, 12.087, 15.043], [2.943, 13.238, 15.102], [7.648, 14.265, 15.315], [2.305, 1.303, 15.339], [0.1, 0.622, 17.583], [4.768, 1.732, 17.636], [2.228, 2.844, 17.602], [6.908, 3.933, 17.647], [4.374, 5.011, 17.602], [1.854, 6.121, 17.561], [6.478, 7.198, 17.634], [3.928, 8.287, 17.547], [8.582, 9.33, 17.586], [5.956, 10.465, 17.567], [3.39, 11.539, 17.52], [8.057, 12.648, 17.67], [5.47, 13.68, 17.576], [7.118, 2.287, 19.938], [4.562, 3.376, 19.938], [2.005, 4.464, 19.938], [6.666, 5.553, 19.938], [4.109, 6.641, 19.938], [1.552, 7.729, 19.938], [6.213, 8.818, 19.938], [3.656, 9.906, 19.938], [8.316, 10.995, 19.938], [5.76, 12.083, 19.938], [3.203, 13.172, 19.938], [7.864, 14.26, 19.938], [2.458, 1.199, 19.938], [0.128, 0.655, 22.269], [4.788, 1.743, 22.269], [2.232, 2.832, 22.269], [6.892, 3.92, 22.269], [4.335, 5.008, 22.269], [1.779, 6.097, 22.269], [6.439, 7.185, 22.269], [3.882, 8.274, 22.269], [8.543, 9.362, 22.269], [5.986, 10.45, 22.269], [3.43, 11.539, 22.269], [8.09, 12.627, 22.269], [5.533, 13.716, 22.269]]}, "structure_relaxed_by_DFT": {"cell_angstrom": [[7.217, 0.0, 0.0], [2.849, 14.149, 0.0], [0.0, 0.0, 27.769]], "elements": ["Ta", "Ta", "Ta", "Ta", "Ta", "Ta", "N", "N", "Ta", "Ta", "Ta", "Ta", "Ta", "Ta", "N", "N", "N", "N", "Ta", "Ta", "Ta", "Ta", "Ta", "Ta", "N", "N", "Ta", "Ta", "Ta", "Ta", "Ta", "Ta", "N", "N", "N", "N", "Ta", "Ta", "Ta", "Ta", "Ta", "Ta", "N", "N", "Ta", "Ta", "Ta", "Ta", "Ta", "Ta", "N", "N", "N", "N", "Ta", "Ta", "Ta", "Ta", "Ta", "Ta", "N", "N", "Ta", "Ta", "Ta", "Ta", "Ta", "Ta", "N", "N", "N", "N", "Ta", "Ta", "Ta", "Ta", "Ta", "Ta", "Ta", "Ta", "Ta", "Ta", "Ta", "Ta", "Ta", "Ta", "Ta", "Ta", "Ta", "Ta", "Ta", "Ta", "Ta", "Ta", "Ta", "Ta", "Ta", "Ta", "Ta", "Ta", "Ta", "Ta", "Ta", "Ta", "Ta", "Ta", "Ta", "Ta", "Ta", "Ta", "Ta", "Ta", "Ta", "Ta", "Ta", "Ta", "Ta", "Ta", "Ta", "Ta", "Ta", "Ta", "Ta", "Ta"], "positions_angstrom": [[5.106, 4.09, 5.674], [6.53, 11.165, 5.674], [3.019, 6.564, 5.656], [4.444, 13.639, 5.656], [6.937, 1.785, 5.663], [8.361, 8.86, 5.663], [1.862, 1.575, 5.519], [3.287, 8.65, 5.519], [2.045, 3.654, 5.948], [3.469, 10.729, 5.948], [3.994, 1.327, 5.938], [5.418, 8.402, 5.938], [7.42, 6.055, 5.875], [8.844, 13.13, 5.875], [7.181, 3.943, 5.5], [8.605, 11.017, 5.5], [3.555, 4.91, 6.831], [4.979, 11.984, 6.831], [1.729, 1.43, 7.822], [3.154, 8.504, 7.822], [7.042, 3.779, 7.852], [8.466, 10.854, 7.852], [5.095, 6.152, 7.803], [6.52, 13.227, 7.803], [7.208, 5.921, 7.96], [8.632, 12.996, 7.96], [5.968, 0.986, 8.215], [7.393, 8.061, 8.215], [2.098, 5.686, 8.199], [3.522, 12.761, 8.199], [4.06, 3.332, 8.212], [5.484, 10.407, 8.212], [3.608, 6.893, 9.187], [5.033, 13.968, 9.187], [7.47, 2.177, 9.187], [8.894, 9.252, 9.187], [6.973, 5.75, 10.14], [8.483, 12.873, 10.133], [3.676, 1.099, 10.192], [5.091, 8.16, 10.176], [1.714, 3.405, 10.133], [3.203, 10.442, 10.228], [3.826, 3.187, 10.401], [5.314, 10.271, 10.429], [4.047, 5.273, 10.49], [5.593, 12.377, 10.527], [5.956, 2.904, 10.55], [7.422, 10.035, 10.522], [0.687, 0.522, 10.49], [1.996, 7.627, 10.526], [7.587, 4.114, 13.903], [9.404, 11.406, 13.907], [5.506, 6.5, 11.492], [7.113, 13.738, 11.494], [3.563, 3.032, 12.579], [5.332, 10.018, 12.63], [1.593, 5.355, 12.627], [3.353, 12.324, 12.5], [5.753, 0.759, 12.616], [6.896, 7.546, 12.66], [0.625, 0.319, 12.585], [1.786, 7.483, 12.731], [0.86, 2.444, 12.725], [1.844, 9.628, 12.779], [2.672, 0.133, 12.871], [3.842, 7.274, 12.697], [5.813, 4.748, 12.842], [7.599, 12.146, 12.845], [4.087, 1.481, 13.889], [5.105, 8.343, 13.924], [3.669, 5.158, 12.631], [5.456, 12.129, 12.76], [7.089, 2.433, 15.268], [4.588, 3.207, 15.247], [2.192, 4.397, 15.216], [6.924, 5.561, 15.293], [4.453, 6.684, 15.267], [1.767, 7.627, 15.007], [6.494, 8.828, 15.328], [3.666, 9.863, 15.014], [8.131, 11.015, 15.443], [5.541, 12.081, 15.011], [2.949, 13.239, 15.072], [7.642, 14.235, 15.294], [2.312, 1.326, 15.314], [0.13, 0.629, 17.522], [4.791, 1.724, 17.594], [2.254, 2.846, 17.566], [6.939, 3.926, 17.61], [4.394, 5.001, 17.558], [1.88, 6.109, 17.517], [6.509, 7.184, 17.591], [3.954, 8.273, 17.53], [8.616, 9.335, 17.545], [5.97, 10.455, 17.528], [3.418, 11.55, 17.482], [8.08, 12.649, 17.613], [5.501, 13.677, 17.525], [7.141, 2.284, 19.852], [4.585, 3.373, 19.852], [2.028, 4.461, 19.852], [6.689, 5.55, 19.852], [4.132, 6.638, 19.852], [1.576, 7.726, 19.852], [6.236, 8.815, 19.852], [3.679, 9.903, 19.852], [8.339, 10.992, 19.852], [5.783, 12.08, 19.852], [3.226, 13.168, 19.852], [7.887, 14.257, 19.852], [2.481, 1.196, 19.852], [0.151, 0.652, 22.182], [4.811, 1.74, 22.182], [2.255, 2.828, 22.182], [6.915, 3.917, 22.182], [4.358, 5.005, 22.182], [1.802, 6.094, 22.182], [6.462, 7.182, 22.182], [3.906, 8.271, 22.182], [8.566, 9.359, 22.182], [6.009, 10.447, 22.182], [3.453, 11.536, 22.182], [8.113, 12.624, 22.182], [5.556, 13.713, 22.182]]}, "notes_on_the_results": {"warnings": ["The ceramic's highest atom, from which the height is taken, is one N that stands 0.32 Å higher than the top of the bare face. It needn't have risen alone."]}, "run_times": ["search of a film's placings with PET-MAD (124 atoms): 123 s on 16 vCPUs (AMD EPYC).", "r²SCAN+rVV10 relaxation of a slab, 5 runs (52 to 124 atoms): 43 to 892 s each on 16 vCPUs (Intel Xeon)."]}